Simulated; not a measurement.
{"series": "the passivants of one O vacancy (at O200, a vacancy of O) in a stack of SiO₂ on Si(001) (model 3), by the passivant", "what_changes": "the passivant", "about": "These values are gathered from the members' own records, and the series may have further members that aren't given here. A pair of members is compared in the methods that have both. The methods disagree on it if two put it in opposite orders, each by more than any stated margin, and it's otherwise too close to tell if one is within that margin. Signs are counted likewise. A percentage is null where the mean size is within the margin. Agreement between methods doesn't show that they're right.", "quantities": [{"quantity": "the binding energy against the free atoms or radicals, in eV, with the Fermi level at mid-gap in Si", "methods_and_checks": ["Plane-wave PAW DFT, with waves that fade out about a cutoff of 510 eV and end at 561, the one k-point (¼, ¼, ¼) and 0.01 eV of Gaussian smearing. The meta-GGA r²SCAN and the screened hybrid HSE06 each relaxed all the atoms, at a fixed lattice. The learned potential PET-MAD proposed the forms. Each defect is in its lowest held charge, and a group such as OH is whole unless a note says otherwise. A layer's band edges are calculated apart, in the same functional on a k-mesh, and lined up by the potential at its inner atoms. They are the bulk material's, and lack a thin layer's confinement, though a monolayer's are those of the lone sheet. A crystal's have r²SCAN's shift from spin–orbit coupling, which nothing else has, and a glass's lie in the tails of its bands. Against 10 measured activation energies of H₂'s reaction with dangling bonds and of the H's loss, with zero-point terms, HSE06 was 0.35 eV off on average (16% of their size). That missed our marks, but beat predicting no change between like cases. The others' mean misses were: HISS 0.36 eV (17%), r²SCAN 0.39 eV (18%). At the Si and Ge of a channel, its barriers counted from H₂ in the gas were on average 0.33 eV too low (21%), and its energies to free an H atom 0.48 eV too high (18%). Some of the measured barriers count from H₂ dissolved in the oxide, which could move that first error by 0.1 eV (6%) either way. Those are all in Si, SiGe, SiC or SiO₂, and no other material's, passivant's or step's energy was checked. r²SCAN's anharmonic X–H stretches were on average 2.6% from 12 measured ones, some of them on free surfaces. That failed our check, as it did no better between like cases than predicting no change. Against 10 measured levels of dangling bonds at Si and SiC under SiO₂, HSE06 was 0.58 eV off on average (28% of the gap). That failed our check, as it did no better between like cases than predicting no change. On Si its +1/0 levels were on average 0.31 eV too low (28%), and its 0/−1 levels 0.13 eV too high (12%). On SiC those of a C adatom over a second-layer C, which may not be the measured centre, were 2.01 eV too high (62%). Against 46 measured levels of main-group defects in bulk crystals, placed in the middle of such stacks' channels, HSE06 gave a value for 43, and was 0.13 eV off on average (7% of the gap). That missed our marks, but beat predicting no change between like cases. Against 24 measured levels of transition metals placed likewise, HSE06 was 0.18 eV off on average (13% of the gap). That passed our check. Against 9 measured levels in insulators, which are less surely assigned, HSE06 gave a value for 7, and was 0.54 eV off on average (8% of the insulator's calculated gap), mostly too low. That missed our marks, but beat predicting no change between like cases. Against 36 measured valence offsets at insulators, HSE06 was 0.73 eV off on average (36% of their size), mostly too low. That missed our marks, but beat predicting no change between like cases. HSE06's isotropic hyperfine couplings were a median of 22% from 9 measured ones. That missed our marks, but beat predicting no change between like cases. For SiO₂ on Si(001) (model 3), the HSE06 barrier for holes from Si into amorphous SiO₂, as a mean over its interfaces, is 0.69 eV (15%) under the median of 4 laboratories' measurements. For SiO₂ on Si(001) (model 3), the HSE06 barrier for electrons from the valence edge of Si into amorphous SiO₂, as a mean over its interfaces, is 0.55 eV (13%) under the median of 2 laboratories' measurements. On SiO₂ on Si(001) (model 3): The disorder of so small a cell leaves a built-in field of about 0.5 V/nm in the film, in HSE06, which shifts its levels with depth."], "members": [{"member": "2 H", "note": "In HSE06's charge +2 the passivant has left the vacancy's neighbours, and bonds only to O174 and O208. That charge's energies and levels are those of the open vacancy with the passivant beside it. In HSE06's charge +1 the passivant has left the vacancy's neighbours, and bonds only to O174 and O208. That charge's energies and levels are those of the open vacancy with the passivant beside it. Bare: In charge 0 the atoms ended in different forms in HSE06 and r²SCAN, so part of their difference is one of structure.", "HSE06": 5.17, "HISS": 5.35, "r²SCAN": 5.44}, {"member": "F", "note": "At mid-gap HSE06 has the charge 0 when bare, and +1 with the passivant. Bare: In charge 0 the atoms ended in different forms in HSE06 and r²SCAN, so part of their difference is one of structure.", "HSE06": 4.47, "HISS": 4.68, "r²SCAN": 4.71}, {"member": "H and OH", "note": "Bare: In charge 0 the atoms ended in different forms in HSE06 and r²SCAN, so part of their difference is one of structure.", "HSE06": 6.71, "HISS": 6.97, "r²SCAN": 7.06}, {"member": "N", "note": "Bare: In charge 0 the atoms ended in different forms in HSE06 and r²SCAN, so part of their difference is one of structure. With the passivant: In HSE06 these atoms have left their sites in the clean stack, by up to 2.2 Å: in charge +1, 0 and −1, N209. The energies and levels of such a charge include that rearrangement. With the passivant: In HSE06's charge 0 one of the stack's own H atoms has left its bond (Si100–H106), which makes another defect. Its energy and levels include that reaction."}]}, {"quantity": "the energy that passivation takes up, in eV, with atoms exchanged with their elements and the Fermi level at mid-gap in Si", "methods_and_checks": ["Plane-wave PAW DFT, with waves that fade out about a cutoff of 510 eV and end at 561, the one k-point (¼, ¼, ¼) and 0.01 eV of Gaussian smearing. The meta-GGA r²SCAN and the screened hybrid HSE06 each relaxed all the atoms, at a fixed lattice. The learned potential PET-MAD proposed the forms. Each defect is in its lowest held charge, and a group such as OH is whole unless a note says otherwise. A layer's band edges are calculated apart, in the same functional on a k-mesh, and lined up by the potential at its inner atoms. They are the bulk material's, and lack a thin layer's confinement, though a monolayer's are those of the lone sheet. A crystal's have r²SCAN's shift from spin–orbit coupling, which nothing else has, and a glass's lie in the tails of its bands. Against 10 measured activation energies of H₂'s reaction with dangling bonds and of the H's loss, with zero-point terms, HSE06 was 0.35 eV off on average (16% of their size). That missed our marks, but beat predicting no change between like cases. The others' mean misses were: HISS 0.36 eV (17%), r²SCAN 0.39 eV (18%). At the Si and Ge of a channel, its barriers counted from H₂ in the gas were on average 0.33 eV too low (21%), and its energies to free an H atom 0.48 eV too high (18%). Some of the measured barriers count from H₂ dissolved in the oxide, which could move that first error by 0.1 eV (6%) either way. Those are all in Si, SiGe, SiC or SiO₂, and no other material's, passivant's or step's energy was checked. r²SCAN's anharmonic X–H stretches were on average 2.6% from 12 measured ones, some of them on free surfaces. That failed our check, as it did no better between like cases than predicting no change. Against 10 measured levels of dangling bonds at Si and SiC under SiO₂, HSE06 was 0.58 eV off on average (28% of the gap). That failed our check, as it did no better between like cases than predicting no change. On Si its +1/0 levels were on average 0.31 eV too low (28%), and its 0/−1 levels 0.13 eV too high (12%). On SiC those of a C adatom over a second-layer C, which may not be the measured centre, were 2.01 eV too high (62%). Against 46 measured levels of main-group defects in bulk crystals, placed in the middle of such stacks' channels, HSE06 gave a value for 43, and was 0.13 eV off on average (7% of the gap). That missed our marks, but beat predicting no change between like cases. Against 24 measured levels of transition metals placed likewise, HSE06 was 0.18 eV off on average (13% of the gap). That passed our check. Against 9 measured levels in insulators, which are less surely assigned, HSE06 gave a value for 7, and was 0.54 eV off on average (8% of the insulator's calculated gap), mostly too low. That missed our marks, but beat predicting no change between like cases. Against 36 measured valence offsets at insulators, HSE06 was 0.73 eV off on average (36% of their size), mostly too low. That missed our marks, but beat predicting no change between like cases. HSE06's isotropic hyperfine couplings were a median of 22% from 9 measured ones. That missed our marks, but beat predicting no change between like cases. For SiO₂ on Si(001) (model 3), the HSE06 barrier for holes from Si into amorphous SiO₂, as a mean over its interfaces, is 0.69 eV (15%) under the median of 4 laboratories' measurements. For SiO₂ on Si(001) (model 3), the HSE06 barrier for electrons from the valence edge of Si into amorphous SiO₂, as a mean over its interfaces, is 0.55 eV (13%) under the median of 2 laboratories' measurements. On SiO₂ on Si(001) (model 3): The disorder of so small a cell leaves a built-in field of about 0.5 V/nm in the film, in HSE06, which shifts its levels with depth."], "members": [{"member": "2 H", "note": "In HSE06's charge +2 the passivant has left the vacancy's neighbours, and bonds only to O174 and O208. That charge's energies and levels are those of the open vacancy with the passivant beside it. In HSE06's charge +1 the passivant has left the vacancy's neighbours, and bonds only to O174 and O208. That charge's energies and levels are those of the open vacancy with the passivant beside it. Bare: In charge 0 the atoms ended in different forms in HSE06 and r²SCAN, so part of their difference is one of structure.", "HSE06": -0.64, "HISS": -0.83, "r²SCAN": -0.77}, {"member": "F", "note": "At mid-gap HSE06 has the charge 0 when bare, and +1 with the passivant. Bare: In charge 0 the atoms ended in different forms in HSE06 and r²SCAN, so part of their difference is one of structure.", "HSE06": -3.69, "HISS": -4.03, "r²SCAN": -3.85}, {"member": "H and OH", "note": "Bare: In charge 0 the atoms ended in different forms in HSE06 and r²SCAN, so part of their difference is one of structure.", "HSE06": -4.05, "HISS": -4.48, "r²SCAN": -4.28}, {"member": "N", "note": "Bare: In charge 0 the atoms ended in different forms in HSE06 and r²SCAN, so part of their difference is one of structure. With the passivant: In HSE06 these atoms have left their sites in the clean stack, by up to 2.2 Å: in charge +1, 0 and −1, N209. The energies and levels of such a charge include that rearrangement. With the passivant: In HSE06's charge 0 one of the stack's own H atoms has left its bond (Si100–H106), which makes another defect. Its energy and levels include that reaction."}]}, {"quantity": "the level +1/0 with the passivant, in eV over the valence edge of Si", "methods_and_checks": ["Plane-wave PAW DFT, with waves that fade out about a cutoff of 510 eV and end at 561, the one k-point (¼, ¼, ¼) and 0.01 eV of Gaussian smearing. The meta-GGA r²SCAN and the screened hybrid HSE06 each relaxed all the atoms, at a fixed lattice. The learned potential PET-MAD proposed the forms. Each defect is in its lowest held charge, and a group such as OH is whole unless a note says otherwise. A layer's band edges are calculated apart, in the same functional on a k-mesh, and lined up by the potential at its inner atoms. They are the bulk material's, and lack a thin layer's confinement, though a monolayer's are those of the lone sheet. A crystal's have r²SCAN's shift from spin–orbit coupling, which nothing else has, and a glass's lie in the tails of its bands. Against 10 measured activation energies of H₂'s reaction with dangling bonds and of the H's loss, with zero-point terms, HSE06 was 0.35 eV off on average (16% of their size). That missed our marks, but beat predicting no change between like cases. The others' mean misses were: HISS 0.36 eV (17%), r²SCAN 0.39 eV (18%). At the Si and Ge of a channel, its barriers counted from H₂ in the gas were on average 0.33 eV too low (21%), and its energies to free an H atom 0.48 eV too high (18%). Some of the measured barriers count from H₂ dissolved in the oxide, which could move that first error by 0.1 eV (6%) either way. Those are all in Si, SiGe, SiC or SiO₂, and no other material's, passivant's or step's energy was checked. r²SCAN's anharmonic X–H stretches were on average 2.6% from 12 measured ones, some of them on free surfaces. That failed our check, as it did no better between like cases than predicting no change. Against 10 measured levels of dangling bonds at Si and SiC under SiO₂, HSE06 was 0.58 eV off on average (28% of the gap). That failed our check, as it did no better between like cases than predicting no change. On Si its +1/0 levels were on average 0.31 eV too low (28%), and its 0/−1 levels 0.13 eV too high (12%). On SiC those of a C adatom over a second-layer C, which may not be the measured centre, were 2.01 eV too high (62%). Against 46 measured levels of main-group defects in bulk crystals, placed in the middle of such stacks' channels, HSE06 gave a value for 43, and was 0.13 eV off on average (7% of the gap). That missed our marks, but beat predicting no change between like cases. Against 24 measured levels of transition metals placed likewise, HSE06 was 0.18 eV off on average (13% of the gap). That passed our check. Against 9 measured levels in insulators, which are less surely assigned, HSE06 gave a value for 7, and was 0.54 eV off on average (8% of the insulator's calculated gap), mostly too low. That missed our marks, but beat predicting no change between like cases. Against 36 measured valence offsets at insulators, HSE06 was 0.73 eV off on average (36% of their size), mostly too low. That missed our marks, but beat predicting no change between like cases. HSE06's isotropic hyperfine couplings were a median of 22% from 9 measured ones. That missed our marks, but beat predicting no change between like cases. For SiO₂ on Si(001) (model 3), the HSE06 barrier for holes from Si into amorphous SiO₂, as a mean over its interfaces, is 0.69 eV (15%) under the median of 4 laboratories' measurements. For SiO₂ on Si(001) (model 3), the HSE06 barrier for electrons from the valence edge of Si into amorphous SiO₂, as a mean over its interfaces, is 0.55 eV (13%) under the median of 2 laboratories' measurements. On SiO₂ on Si(001) (model 3): The disorder of so small a cell leaves a built-in field of about 0.5 V/nm in the film, in HSE06, which shifts its levels with depth."], "members": [{"member": "2 H", "note": "In HSE06 these two charges are never the lowest together. In HSE06's charge +2 the passivant has left the vacancy's neighbours, and bonds only to O174 and O208. That charge's energies and levels are those of the open vacancy with the passivant beside it. In HSE06's charge +1 the passivant has left the vacancy's neighbours, and bonds only to O174 and O208. That charge's energies and levels are those of the open vacancy with the passivant beside it. Bare: In charge 0 the atoms ended in different forms in HSE06 and r²SCAN, so part of their difference is one of structure.", "HSE06": -2.83, "HISS": -2.99, "TASK": -3.93, "r²SCAN": -3.15}, {"member": "F", "note": "Bare: In charge 0 the atoms ended in different forms in HSE06 and r²SCAN, so part of their difference is one of structure.", "HSE06": 0.81, "HISS": 0.96, "TASK": 0.47, "r²SCAN": 0.47}, {"member": "N", "note": "Bare: In charge 0 the atoms ended in different forms in HSE06 and r²SCAN, so part of their difference is one of structure. With the passivant: In HSE06 these atoms have left their sites in the clean stack, by up to 2.2 Å: in charge +1, 0 and −1, N209. The energies and levels of such a charge include that rearrangement. With the passivant: In HSE06's charge 0 one of the stack's own H atoms has left its bond (Si100–H106), which makes another defect. Its energy and levels include that reaction."}]}, {"quantity": "the level 0/−1 with the passivant, in eV over the valence edge of Si", "methods_and_checks": ["Plane-wave PAW DFT, with waves that fade out about a cutoff of 510 eV and end at 561, the one k-point (¼, ¼, ¼) and 0.01 eV of Gaussian smearing. The meta-GGA r²SCAN and the screened hybrid HSE06 each relaxed all the atoms, at a fixed lattice. The learned potential PET-MAD proposed the forms. Each defect is in its lowest held charge, and a group such as OH is whole unless a note says otherwise. A layer's band edges are calculated apart, in the same functional on a k-mesh, and lined up by the potential at its inner atoms. They are the bulk material's, and lack a thin layer's confinement, though a monolayer's are those of the lone sheet. A crystal's have r²SCAN's shift from spin–orbit coupling, which nothing else has, and a glass's lie in the tails of its bands. Against 10 measured activation energies of H₂'s reaction with dangling bonds and of the H's loss, with zero-point terms, HSE06 was 0.35 eV off on average (16% of their size). That missed our marks, but beat predicting no change between like cases. The others' mean misses were: HISS 0.36 eV (17%), r²SCAN 0.39 eV (18%). At the Si and Ge of a channel, its barriers counted from H₂ in the gas were on average 0.33 eV too low (21%), and its energies to free an H atom 0.48 eV too high (18%). Some of the measured barriers count from H₂ dissolved in the oxide, which could move that first error by 0.1 eV (6%) either way. Those are all in Si, SiGe, SiC or SiO₂, and no other material's, passivant's or step's energy was checked. r²SCAN's anharmonic X–H stretches were on average 2.6% from 12 measured ones, some of them on free surfaces. That failed our check, as it did no better between like cases than predicting no change. Against 10 measured levels of dangling bonds at Si and SiC under SiO₂, HSE06 was 0.58 eV off on average (28% of the gap). That failed our check, as it did no better between like cases than predicting no change. On Si its +1/0 levels were on average 0.31 eV too low (28%), and its 0/−1 levels 0.13 eV too high (12%). On SiC those of a C adatom over a second-layer C, which may not be the measured centre, were 2.01 eV too high (62%). Against 46 measured levels of main-group defects in bulk crystals, placed in the middle of such stacks' channels, HSE06 gave a value for 43, and was 0.13 eV off on average (7% of the gap). That missed our marks, but beat predicting no change between like cases. Against 24 measured levels of transition metals placed likewise, HSE06 was 0.18 eV off on average (13% of the gap). That passed our check. Against 9 measured levels in insulators, which are less surely assigned, HSE06 gave a value for 7, and was 0.54 eV off on average (8% of the insulator's calculated gap), mostly too low. That missed our marks, but beat predicting no change between like cases. Against 36 measured valence offsets at insulators, HSE06 was 0.73 eV off on average (36% of their size), mostly too low. That missed our marks, but beat predicting no change between like cases. HSE06's isotropic hyperfine couplings were a median of 22% from 9 measured ones. That missed our marks, but beat predicting no change between like cases. For SiO₂ on Si(001) (model 3), the HSE06 barrier for holes from Si into amorphous SiO₂, as a mean over its interfaces, is 0.69 eV (15%) under the median of 4 laboratories' measurements. For SiO₂ on Si(001) (model 3), the HSE06 barrier for electrons from the valence edge of Si into amorphous SiO₂, as a mean over its interfaces, is 0.55 eV (13%) under the median of 2 laboratories' measurements. On SiO₂ on Si(001) (model 3): The disorder of so small a cell leaves a built-in field of about 0.5 V/nm in the film, in HSE06, which shifts its levels with depth."], "members": [{"member": "F", "note": "Bare: In charge 0 the atoms ended in different forms in HSE06 and r²SCAN, so part of their difference is one of structure.", "HSE06": 1.07, "HISS": 1.41, "TASK": 0.9, "r²SCAN": 0.8}, {"member": "N", "note": "Bare: In charge 0 the atoms ended in different forms in HSE06 and r²SCAN, so part of their difference is one of structure. With the passivant: In HSE06 these atoms have left their sites in the clean stack, by up to 2.2 Å: in charge +1, 0 and −1, N209. The energies and levels of such a charge include that rearrangement. With the passivant: In HSE06's charge 0 one of the stack's own H atoms has left its bond (Si100–H106), which makes another defect. Its energy and levels include that reaction."}]}]}